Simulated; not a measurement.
{"formula": "C9H18ClN", "space_group": "P2_1", "property": "Bader charges", "method": {"name": "r²SCAN+rVV10, with Bader's analysis of the density", "program": "our DFT code", "known_error": "In our tests on over 100 crystals, our DFT code's and VASP's mean charges of an element differed by 0.01 e in the median, and by about 0.3 e at most, in perchlorates, where our DFT code's match a calculation with all the electrons."}, "notes": ["Sites are numbered by element in the order of the structure's list, and are given only where an element's atoms differ by 0.05 e or more.", "A Bader charge is not an oxidation state: in a salt it's usually smaller, and in an alloy it also counts how the atoms share the space.", "Our own script averages the atoms' charges, and gives any maximum of the density on a bond between two like atoms of a non-metal or metalloid to those atoms.", "The remaining notes are on the crystal's structure and ground state.", "In a crystal of molecules, the gap in r²SCAN+rVV10 was typically 35 to 45% narrower than by G₀W₀ in our tests."], "structure": {"cell": {"a": 5.941, "b": 10.21, "c": 7.784, "beta": 96.29}, "sites": [["C", "2a", -0.0009, 0, 0.1195], ["C", "2a", 0.0574, 0.1471, 0.1151], ["C", "2a", 0.191, 0.578, 0.6272], ["C", "2a", 0.159, 0.5275, 0.1939], ["C", "2a", 0.2013, 0.6688, 0.9292], ["C", "2a", 0.1349, 0.9276, 0.4142], ["C", "2a", 0.2145, 0.5281, 0.0075], ["C", "2a", 0.3124, 0.6707, 0.7621], ["C", "2a", 0.4272, 0.4479, -0.0031], ["H", "2a", 0.0021, 0.5785, 0.2133], ["H", "2a", 0.0631, 0.6307, 0.5428], ["H", "2a", 0.1734, 0.3843, 0.7107], ["H", "2a", 0.1195, 0.926, 0.0865], ["H", "2a", 0.1399, 0.1908, 0.2338], ["H", "2a", 0.1542, 0.1695, 0.0078], ["H", "2a", 0.0753, 0.9015, 0.5369], ["H", "2a", 0.1471, 0.4267, 0.24], ["H", "2a", 0.2617, 0.7479, 0.0165], ["H", "2a", 0.3075, 0.5315, 0.5474], ["H", "2a", 0.2158, 0.8434, 0.3607], ["H", "2a", 0.3068, 0.7688, 0.706], ["H", "2a", 0.2513, 0.0101, 0.4335], ["H", "2a", 0.298, 0.5756, 0.2733], ["H", "2a", 0.4022, 0.3483, 0.042], ["H", "2a", 0.4791, 0.44, 0.8671], ["H", "2a", 0.4913, 0.6455, 0.7878], ["H", "2a", 0.4343, 0.9919, 0.9179], ["N", "2a", 0.0659, 0.4671, 0.7052], ["Cl", "2a", 0.3387, 0.2301, 0.6234]], "relaxed_in": "r²SCAN+rVV10", "starting_structure": "a measured one from the Crystallography Open Database"}, "values": {"mean_charges_e": {"C": 0.08, "H": 0.06, "N": -1.08, "Cl": -0.79}, "charges_of_unlike_sites_e": {"C1": 0.27, "C2": -0.05, "C3": 0.23, "C4": -0.05, "C5": 0.02, "C6": 0.24, "C7": 0.06, "C8": 0.02, "C9": -0.04, "H1": 0.03, "H2": 0.08, "H3": 0.48, "H4": 0.04, "H5": 0.03, "H6": 0.04, "H7": 0.06, "H8": 0.0, "H9": 0.02, "H10": 0.07, "H11": 0.08, "H12": 0.02, "H13": 0.09, "H14": 0.05, "H15": 0.02, "H16": 0.01, "H17": 0.02, "H18": 0.03}, "mean_basin_volumes_Å3": {"C": 8.3, "H": 6.2, "N": 8.6, "Cl": 37.5}}, "ground_state": {"method": "r²SCAN+rVV10", "program": "our DFT code", "energy_above_hull_meV_per_atom": 127, "magnetic_order": "none"}, "notes_on_the_results": {"notes": ["The remaining notes are on the crystal's structure and ground state.", "Its volume ends 5% smaller than in the measured structure from which it began. The calculation leaves out thermal and zero-point expansion."]}, "run_times": {"this_property": ["Our DFT code, r²SCAN+rVV10 single point with Bader charges (58 atoms, 80 k-points): 27 s on 16 vCPUs (AMD EPYC)."]}}